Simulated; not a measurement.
{"formula": "CsK2Ga9", "space_group": "I-4m2", "property": "Bader charges", "method": {"name": "r²SCAN, with Bader's analysis of the density", "program": "our DFT code", "known_error": "In our tests on over 100 crystals, our DFT code's and VASP's mean charges of an element differed by 0.01 e in the median, and by about 0.3 e at most, in perchlorates, where our DFT code's match a calculation with all the electrons."}, "notes": ["Sites are numbered by element in the order of the structure's list, and are given only where an element's atoms differ by 0.05 e or more.", "A Bader charge is not an oxidation state: in a salt it's usually smaller, and in an alloy it also counts how the atoms share the space.", "Our own script averages the atoms' charges, and gives any maximum of the density on a bond between two like atoms of a non-metal or metalloid to those atoms."], "caution": "The crystal's structure or ground state is in some doubt; see the notes after the results.", "structure": {"cell": {"a": 6.239, "c": 15.131}, "sites": [["Cs", "2a", 0, 0, 0], ["K", "4f", 0, 0.5, 0.1271], ["Ga", "2b", 0, 0, 0.5], ["Ga", "8i", 0.2064, 0, 0.2239], ["Ga", "8i", 0.3047, 0, 0.39]], "relaxed_in": "r²SCAN", "starting_structure": "a calculated one from the Open Quantum Materials Database"}, "values": {"mean_charges_e": {"Cs": 0.63, "K": 0.78, "Ga": -0.24}, "charges_of_unlike_sites_e": {"Ga1": -0.2, "Ga2": -0.23, "Ga3": -0.27}, "mean_basin_volumes_Å3": {"Cs": 33.9, "K": 22.0, "Ga": 24.1}}, "ground_state": {"method": "r²SCAN", "program": "our DFT code", "energy_above_hull_meV_per_atom": 10, "magnetic_order": "none"}, "notes_on_the_results": {"notes": ["The remaining notes are on the crystal's structure and ground state.", "In r²SCAN, a gap as narrow as this crystal's is often half the real one, or less."]}, "run_times": {"this_property": ["Our DFT code, r²SCAN single point with Bader charges (12 atoms, 147 k-points): 14 s on 4 vCPUs (AMD EPYC)."]}}